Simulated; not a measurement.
{"formula": "Ca6Pd5Au", "space_group": "Immm", "property": "Mössbauer parameters", "of": {"nucleus": "197Au"}, "method": {"name": "r²SCAN", "program": "dft", "known_error": "In our tests on ten salts, and no alloy, its splittings missed the measured ones by 0.4 mm/s on average, and by as much where they were small."}, "notes": ["The parameters are for atoms at rest. They are calculated with harder PAW data than usual. Velocities are for the γ ray of 77.3 keV.", "Spin–orbit coupling is left out, which can move the gradients at and beside Au. In our tests it moved some heavy elements' by next to nothing, and Bi's in Bi₂Se₃ by over half.", "The line was fitted to shifts from −1.47 to +2.45 mm/s, so one outside that range may be further off."], "caution": "Some of these results are doubtful; see the notes after them.", "values": {"sites": {"Au": {"isomer_shift_mm_per_s": null, "quadrupole_splitting_mm_per_s": null}}}, "structure": {"cell": {"a": 4.968, "b": 7.077, "c": 14.9}, "sites": [["Ca", "4g", 0, 0.2459, 0], ["Ca", "8l", 0, 0.252, 0.3313], ["Pd", "2b", 0, 0.5, 0.5], ["Pd", "4i", 0, 0, 0.1662], ["Pd", "4j", 0.5, 0, 0.3334], ["Au", "2c", 0.5, 0.5, 0]], "relaxed_in": "r²SCAN", "starting_structure": "a calculated one from the Alexandria database"}, "ground_state": {"method": "r²SCAN", "program": "dft", "energy_above_hull_meV_per_atom": 14, "magnetic_order": "none"}, "notes_on_the_results": {"notes": ["At Au the isomer shift comes out as +7.19 mm/s.", "At Au the quadrupole splitting comes out as 0.30 mm/s in size. That isn't given as a value, since a coarser mesh of k-points changes it by 0.16 mm/s.", "The isomer shift is against a source in Pt, from the density at the nucleus by a straight line that is fitted to the measured shifts of 12 sites. It misses those by nearly a fifth of their range, so the shift isn't given as a value."]}, "run_times": {"this_property": ["r²SCAN single point with electric field gradients (12 atoms, 960 k-points, 800 eV cutoff): 65 s on 16 vCPUs (AMD EPYC).", "r²SCAN single point with electric field gradients (12 atoms, 320 k-points, 800 eV cutoff): 84 s on 4 vCPUs (AMD EPYC).", "Together these used 23 vCPU-minutes."]}}